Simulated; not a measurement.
{"formula": "Pd2Pt3Ag", "space_group": "P-3m1", "property": "magnetic moments under pressure", "method": {"name": "r²SCAN, from cells of slightly less and more volume with the shape and atoms relaxed, at 0 K", "program": "dft", "known_error": "In our tests of r²SCAN on three strongly magnetic metals, the net moment's fall with pressure was within 12% of the measured one in two of them, but three times too small in YFe₂, and in 29 crystals whose d ln m/d ln V was 1 or more, another meta-GGA found no magnetic order in half, and typically differed by a factor of two in the rest."}, "notes": ["The values leave out spin–orbit coupling."], "caution": "Some of these results are doubtful; see the notes after them.", "values": {"log_moment_slope_with_log_volume": null, "hydrostatic_bulk_modulus_GPa": 206}, "structure": {"cell": {"a": 2.767, "c": 13.944}, "sites": [["Pd", "2d", "1/3", "2/3", 0.1634], ["Pt", "1a", 0, 0, 0], ["Pt", "2d", "1/3", "2/3", 0.6715], ["Ag", "1b", 0, 0, 0.5]], "relaxed_in": "r²SCAN", "starting_structure": "a calculated one from the Open Quantum Materials Database"}, "ground_state": {"method": "r²SCAN", "program": "dft", "energy_above_hull_meV_per_atom": 11, "magnetic_order": "ferromagnetic", "kind_of_order_is_decided_in_this_method": false}, "notes_on_the_results": {"notes": ["With 2% less and more volume (steps of 0.02 in ln V), and the shape and atoms relaxed, in the same magnetic order, the pressure changes by +4.34 and −3.90 GPa, which is a bulk modulus of 206 GPa. Each 1% of volume changes a by 0.30% and c by 0.40%.", "The integral of the spin density's size, which is 0.26 μB per atom, changes by −7.53% when squeezed and by +4.46% when stretched. Those make no single slope, as where the spin state changes. The squeezed side alone gives a d ln m/d ln V of 3.77 and the stretched side 2.23, and neither counts as a result.", "The remaining notes are on the crystal's structure and ground state.", "The magnetic order is undecided, since the lowest states are too close to rank with confidence. DFT often gives a metal weak moments that the real one lacks, so this one's may not be real.", "The moments vanish in a run with spin–orbit coupling, so the magnetic order that is given may exist only without it."]}, "run_times": {"this_property": ["r²SCAN relaxation in a fixed cell, 7 runs (6 atoms, 972 k-points, spin-polarised): from 12 s (2 steps) to 24 s (3 steps) on 16 vCPUs (Intel Xeon), summing to 2.0 min."]}}